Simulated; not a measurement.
{"formula": "CsNaSiS3", "space_group": "P-1", "property": "orbital make-up of the electronic states", "method": {"name": "r²SCAN+rVV10, with Löwdin's projections of the states", "program": "our DFT code", "known_error": "In our tests on 61 crystals, our DFT code and VASP agreed within 0.05 eV on a centre and 1 point on a share nine times in ten, but another choice of orbitals often changes a share by 10 to 60% of itself, and typically moves a centre by 0.1 eV, or by 0.3 for an early metal's d and 0.7 for a metal's p."}, "notes": ["Our DFT code projects the states on free atoms' orbitals, made orthogonal by Löwdin's method, and our own script averages over energy, so counts and shares are approximate.", "A shell's centre is the mean energy of the middle 80% of its filled states, over all its element's atoms, and its marks are the means around their 10% and 90% points. Its count includes its share of the bonds, so a formally empty shell has one too.", "Energies are from the valence-band top, and states are counted down to −17 eV. A shell may have gaps between its marks, so its centre is a mean and needn't be a level. Weight in a distant band can pull a mark far out, and the centre too.", "The shares of the highest filled and the lowest empty state are means over any states that are degenerate with them. Those within 0.3 eV can differ, since a flatter band nearby can outweigh that state.", "The empty d shell of Cs isn't projected on, so the other atoms' shares take in part of that weight.", "These states are calculated without spin–orbit coupling, which would split Cs 5p.", "The remaining notes are on the crystal's structure and ground state.", "The gap in r²SCAN+rVV10 is typically 20 to 30% too narrow, by our tests."], "caution": "Some of these results are doubtful; see the notes after them.", "structure": {"cell": {"a": 7.091, "b": 7.195, "c": 7.298, "alpha": 84.17, "beta": 77.81, "gamma": 64.22}, "sites": [["Cs", "2i", 0.2199, 0.4203, 0.1923], ["Na", "2i", 0.4379, 0.7878, 0.3903], ["Si", "2i", 0.1385, 0.9313, 0.8093], ["S", "2i", 0.2052, 0.1357, 0.6174], ["S", "2i", 0.2073, 0.9526, 0.0856], ["S", "2i", 0.2745, 0.6269, 0.7231]], "relaxed_in": "r²SCAN+rVV10", "starting_structure": "a calculated one from the Open Quantum Materials Database"}, "values": {"filled_shells": {"Cs 5p": {"electrons_per_atom": 6.0, "centre_eV": -7.49, "lower_mark_eV": -7.7, "upper_mark_eV": -7.2}, "Si 3p": {"electrons_per_atom": 2.2, "centre_eV": null, "lower_mark_eV": null, "upper_mark_eV": -2.5}, "S 3p": {"electrons_per_atom": 4.9, "centre_eV": -1.8, "lower_mark_eV": -5.0, "upper_mark_eV": -0.3}}, "shares_within_0.3_eV_of_the_valence_band_top_percent": {"S 3p": 97, "the rest": 3}, "shares_within_0.3_eV_of_the_conduction_band_bottom_percent": {"S 3p": 33, "Si 3p": 15, "the rest": 52}, "shares_of_the_highest_filled_state_percent": {"S 3p": 98, "the rest": 2}, "shares_of_the_lowest_empty_state_percent": {"S 3p": 31, "Si 3p": 16, "the rest": 53}}, "ground_state": {"method": "r²SCAN+rVV10", "program": "our DFT code", "energy_above_hull_meV_per_atom": 13, "magnetic_order": "none"}, "notes_on_the_results": {"notes": ["Part of Si 3p lies far down, among the s bands, which pull its lower mark down to −12.5 eV, and can pull its centre too, which comes out at −6.38 eV, so neither is given as a value.", "The highest energy at which Cs 5p holds most of the states is −7.33 eV, and the next band begins 0.60 eV above that.", "The rest of the states lies in shells that aren't named, such as most elements' outer s, or in no orbital, as between the atoms. At the conduction-band bottom it is so large that the named shells are a poor description. Most metals' empty p shells aren't projected on, so their neighbours' counts and shares take in part of that weight.", "The remaining notes are on the crystal's structure and ground state.", "The crystal's relaxation moved far from the starting structure."]}, "run_times": {"this_property": ["Our DFT code, r²SCAN+rVV10 single point with density of states (12 atoms, 4×4×4 k-mesh, 648-point k-mesh for the density of states): 81 s on 16 vCPUs (Intel Xeon)."]}}